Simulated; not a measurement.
{"formula": "AmTi2O6", "space_group": "C2/m", "property": "refractive index and optical absorption", "method": {"name": "r²SCAN by independent particles, moved to HSE06's gap, without excitons, local fields, phonons or spin–orbit coupling", "program": "dft", "known_error": "We have no test on magnets, and in our tests on 54 other crystals with direct gaps over 1.2 eV, it missed the refractive index measured below the gap by 3% on average."}, "notes": ["Spin–orbit coupling, which is left out, splits a partly filled f shell, and may change the gap and this spectrum markedly.", "The onsets share the error of HSE06's gap. We have no test on such magnets, and in our tests on four magnetic dioxides of actinides HSE06 missed the measured gap by 0.3 eV on average.", "The remaining notes are on the crystal's structure and ground state.", "Nearly all the compounds of Am from which the hull is built are copies of like elements' compounds, so a missing competing phase is likelier than usual.", "A partly filled 5f shell has several states in r²SCAN, and a calculation can end in one that is up to 0.1 eV per atom above the lowest, with another gap and another ranking of the magnetic orders. In our tests against measurement, r²SCAN bound trivalent americium too weakly, by about 0.8 eV for each Am atom, and tetravalent by 0.4. So it can make americium divalent where it really isn't.", "r²SCAN puts the filled 5f levels of americium too high and the empty ones too low, so the real gap may be much wider than r²SCAN's, as it was by 1.5 to 2 eV in our tests of three dioxides.", "r²SCAN can choose the wrong magnetic order, or give one to a crystal that really has none."], "caution": "Some of these results are doubtful; see the notes after them.", "structure": {"cell": {"a": 9.801, "b": 3.774, "c": 6.794, "beta": 118.65}, "sites": [["Am", "2a", 0, 0, 0], ["Ti", "4i", 0.18, 0, 0.615], ["O", "4i", 0.0229, 0, 0.6948], ["O", "4i", 0.2794, 0, 0.4028], ["O", "4i", 0.3504, 0, 0.8999]], "relaxed_in": "r²SCAN", "starting_structure": "a guess, made by putting other elements into another crystal's structure, with its cell estimated from like compounds, by learned potentials and a fit to DFT's volumes"}, "values": {"refractive_index_at_long_wavelengths": 2.26, "electronic_permittivity": 5.09, "refractive_index_at_589_nm": 2.34, "refractive_index_at_589_nm_by_polarisation": {"at 14° from a": 2.33, "nearly perpendicular to the ac plane": 2.33, "at 17° from c": 2.37}, "birefringence_at_long_wavelengths": 0.034, "birefringence_at_589_nm": 0.04, "abbe_number": 19, "onset_of_direct_absorption_at_1_per_μm_eV": 3.12, "onset_above_band_gap_eV": 0.43, "onset_of_direct_absorption_at_10_per_μm_eV": 4.13, "direct_absorption_at_589_nm_per_μm": 0, "efficiency_of_an_ideal_solar_cell_0.5_μm_thick_by_direct_absorption_percent": 3.9}, "ground_state": {"method": "r²SCAN", "program": "dft", "energy_above_hull_meV_per_atom": 1, "magnetic_order": "antiferromagnetic"}, "notes_on_the_results": {"notes": ["Every transition is moved up by 1.68 eV, which makes the least direct gap 2.78 eV, as in HSE06. The band gap in HSE06 is 2.68 eV, and without phonons nothing is absorbed between the two.", "The transition across r²SCAN's least direct gap is forbidden or nearly so: its Kane energy 2|p|²/m is under 0.01 eV. No transition at that point up to 3.0 eV higher has a mean Kane energy of 1 eV.", "Direct absorption that is under 1 per μm, but can still matter in a thick piece, begins at the least direct gap of 2.78 eV.", "Some polarisation reaches 1 per μm at 2.80 eV, and at 3.66 eV all of them do, a spread of 0.86 eV. The first polarisation lies at 7° from c and the last at 56° from b, 68° apart. In between, the strongest absorption falls back to 0.72 per μm, at 2.98 eV.", "Up to 10 eV, the mean ε₂, smoothed by 0.1 eV, has peaks of 0.28 at 3.3 eV, 3.8 at 4.7 eV, 7.3 at 6.3 eV and 6.2 at 9.5 eV.", "Sunlight (AM1.5G) offers 4.1 mA/cm² above the band gap of 2.68 eV, of which a film 500 nm thick on a mirror, with no reflection at its front, absorbs 1.8 by direct transitions. With only the radiative loss of a perfect absorber with that gap, a film's efficiency would be 3.9%. That is as uncertain as the absorption near the edge.", "The shift exceeds the gap that it corrects, so the strength of the absorption near the edge is uncertain. Where that absorption is strong, the index is uncertain too, even at long wavelengths. In a magnet one shift for all transitions is crude, and those within an ion's own shell, which colour many such crystals, are missing. With Am, spin–orbit coupling could lower the edge by anything from almost nothing to about 1.2 eV, and no value from this spectrum is corrected for that. If p, d or f levels of Am form a band edge, spin–orbit coupling mixes them, which can brighten a weak or forbidden transition, though not one that parity forbids, and can shrink the spread between polarisations. r²SCAN misplaces the f levels of Am, so the transitions from or to them are unreliable.", "The remaining notes are on the crystal's structure and ground state.", "The ground state's moments on americium are the spins alone, without the orbital moments that spin–orbit coupling brings. The real moments on americium, and their order, may be quite different, or they may vanish."]}, "run_times": {"this_property": ["HSE06 single point with band energies, 2 runs (18 atoms, 36 k-points, bands at 7 k-points, spin-polarised): 3.1 to 3.2 min each on 16 vCPUs (AMD EPYC).", "PBEsol+U single point, 2 runs (18 atoms, 12 k-points, spin-polarised): 12 to 14 s each on 4 vCPUs (Intel Xeon).", "PBEsol+U search for the lowest filling of the orbitals (18 atoms, 12 k-points, spin-polarised, light settings): 72 s on 4 vCPUs (Intel Xeon).", "r²SCAN single point with independent-particle optics, 2 runs (18 atoms, 200 k-points, spin-polarised): 50 s (1 k-point for the optics, 67 empty bands) and 24 min (94 empty bands, k·p interpolation between the k-points) on 16 vCPUs (Intel Xeon).", "Together these used 8.4 vCPU-hours."]}}